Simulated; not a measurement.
{"formula": "Fe2IrCl8", "space_group": "Cm", "property": "altermagnetism and spin splitting", "method": {"name": "r²SCAN+U+rVV10 (U = 2.5 eV on Fe)", "program": "dft", "known_error": "Its classing of a given order agreed with a second analysis for all 137 antiferromagnets in our tests, so it is as sure as the calculated order and structure."}, "notes": ["These values belong to the calculated collinear order, which may well not be the real one, and another order would have others.", "The values leave out spin–orbit coupling.", "The remaining notes are on the crystal's structure and ground state.", "In our tests on five chlorides and bromides, the gap in r²SCAN with a U was up to 1.5 eV too narrow.", "r²SCAN+U+rVV10 can choose the wrong magnetic order, or give one to a crystal that really has none.", "With a U, an order of the d orbitals can distort a crystal far more than it really does."], "structure": {"cell": {"a": 13.122, "b": 6.914, "c": 5.989, "beta": 90.46}, "sites": [["Fe", "2a", 0, 0, 0], ["Fe", "2a", 0.3192, 0, 0.8604], ["Ir", "2a", 0.1478, 0, 0.4288], ["Cl", "2a", 0.3048, 0, 0.2458], ["Cl", "2a", 0.4803, 0, 0.7603], ["Cl", "2a", 0.8411, 0, 0.0868], ["Cl", "2a", 0.9921, 0, 0.6209], ["Cl", "4b", 0.083, 0.2416, 0.1847], ["Cl", "4b", 0.2155, 0.2324, 0.6705]], "relaxed_in": "r²SCAN+U+rVV10 (U = 2.5 eV on Fe)", "starting_structure": "a calculated one from the Alexandria database"}, "values": {"is_altermagnet": false, "largest_spin_moment_within_a_sphere_μB": 3.82}, "ground_state": {"method": "r²SCAN+U+rVV10", "program": "dft", "energy_above_hull_meV_per_atom": 108, "magnetic_order": "antiferromagnetic"}, "notes_on_the_results": {"notes": ["In the calculated order, spins are opposed in 1/3 of the Fe1–Fe2 pairs at 4.27 Å and in none of the Fe1–Fe1 pairs at 5.99 Å. An element's sites are numbered as they come in the structure. The real crystal's pattern can be another.", "It isn't an altermagnet, since a translation takes one spin's atoms to the other's, which makes the two spins' bands the same at every k-point. None of the orders that were searched is one.", "The remaining notes are on the crystal's structure and ground state.", "The crystal's relaxation began in space group C2/m with 11 atoms in the primitive cell, and didn't keep that symmetry."]}}